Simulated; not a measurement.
{"formula": "ScZr2Cu3Al3", "space_group": "Amm2", "property": "surface energy and work function", "of": {"face": "(0 1 0)", "terminations": ["Al, with Cu at 0.47 Å beneath it as cut", "ScCuAl, with Al at 1.41 Å beneath it as cut"]}, "method": {"name": "r²SCAN on a slab", "program": "dft", "known_error": "In our r²SCAN tests, work functions were 0.2 eV too low on average and up to 0.7 (37 faces of 16 crystals), and five elements' mean surface energies within 21% of measurement; compounds' are untested."}, "notes": ["The surface stress is rough: in our test on one face of a metal, it went from 0.8 to 1.9 N/m with the mesh and the thickness.", "The slab's two sides differ, so its energy and stress are their means, and any pair of numbers is in the order of the terminations.", "The slab is bare and stoichiometric. A learned potential (PET-OMat) chose its cut and starting positions, from which r²SCAN relaxed it, with its middle held. A reconstruction may have been missed, and no other thickness was tried."], "structure": {"cell": {"a": 3.947, "b": 11.349, "c": 6.632}, "sites": [["Sc", "2a", 0, 0, 0], ["Zr", "4d", 0, 0.2088, 0.375], ["Cu", "2a", 0, 0, 0.5872], ["Cu", "4e", 0.5, 0.1658, 0.0819], ["Al", "2b", 0.5, 0, 0.34], ["Al", "4e", 0.5, 0.1241, 0.7039]], "relaxed_in": "r²SCAN", "starting_structure": "a calculated one from the Open Quantum Materials Database", "slab": {"atoms": 27, "thickness_A": 17.0, "surface_cell": {"a": 3.95, "b": 6.63, "gamma": 90.0}}}, "values": {"mean_surface_energy_J_per_m2": 1.96, "work_function_eV": [4.56, 4.06], "mean_tensile_surface_stress_averaged_over_directions_N_per_m": 1.4, "outer_atoms_move_out_from_slab_middle_A": [{"Al": -0.06}, {"Sc": -0.1, "Cu": -0.09, "Al": -0.05}]}, "ground_state": {"method": "r²SCAN", "program": "dft", "energy_above_hull_meV_per_atom": 0, "magnetic_order": "none"}, "notes_on_the_results": {"notes": ["The cut breaks 11.5 Cu–Al (2.54 Å), 7.6 Al–Al (2.79 to 2.82 Å), 7.6 Sc–Al (3.12 Å), 7.6 Sc–Cu (2.78 Å), 7.6 Sc–Zr (3.41 to 3.44 Å), 7.6 Zr–Al (3.09 Å) and 3.8 Zr–Cu (2.76 Å) bonds per nm², for the two new faces together.", "Another cut of this face gives 1.99 J/m², as the mean of its two sides."]}, "run_times": {"this_property": ["The learned potential PET-OMat, first guess at the structure, which DFT may not use (9 atoms): 10 s on 4 vCPUs (AMD EPYC).", "The learned potential PET-OMat, screening and relaxations of candidate slabs, 3 runs (at most 112 atoms): from 47 s (1 face) to 4.7 min (12 faces) on 16 vCPUs, summing to 6.4 min.", "r²SCAN relaxation in a fixed cell, 5 runs (cell with vacuum): from 47 s (27 atoms, 60 k-points, 5 steps) to 2.5 min (54 atoms, 30 k-points, 5 steps) on 16 vCPUs, summing to 6.9 min.", "r²SCAN single point, 9 runs: from 33 s (9 atoms, 1,512 k-points) to 3.8 min (54 atoms, 70 k-points, cell with vacuum) on 16 vCPUs, summing to 11 min.", "Together these used 6.5 vCPU-hours.", "These runs were for 5 cuts of its faces together."]}}